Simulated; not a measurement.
{"molecule": "GaCl(NH2)2", "what": "The cross section and rate for the ionisation of diamidochlorogallium by electrons, with its polarisability, in the gas", "formula": "H4ClGaN2", "ligands": {"NH2": "amido"}, "about": "Each species is calculated as one molecule in vacuum, in its lowest form found. Molecules are chosen to fill series, and some have never been made.", "series": ["The ions of MCl(NH2)2, in the gas", "The ions of Ga(NH2)2X, in the gas", "The ions of GaClX2, in the gas", "The ions of GaCl₃₋ₙ(NH2)ₙ, in the gas", "The ions of GaCl(NH2)ₙ, in the gas"], "method": {"structure": "The lowest form found of the neutral, a singlet, from starts that the learned potential OrbMol-v2 proposed. It was relaxed in ωB97X-D3(BJ), in PySCF.", "cross_section": "The binary-encounter-Bethe (BEB) model of Kim and Rudd (Phys. Rev. A 50, 3954), a formula with no fitted constant, on the binding and kinetic energies of Hartree–Fock orbitals from PySCF 2.15.1. Those are in def2-TZVP. The level with the largest share (100%) of the orbital that ωB97X-D3(BJ)'s ion lacks is moved to ωB97M-V's vertical ionisation energy, as is any that lies above that, and the others keep Hartree–Fock's energies, which are often too deep. The rates depend strongly on those levels, so they're rougher than the peak. It's the total over all the ions that a collision gives, but leaves out excitation followed by autoionisation. Orbitals of like energies are listed together. Atoms beyond Ne have that basis uncontracted, and SBKJC core potentials, after Huo and Kim (Chem. Phys. Lett. 319, 576). Ionisation from those cores is left out.", "on_G₀W₀'s_levels": "The same sum, on ωB97X-D3(BJ)'s orbitals in that basis, with their binding energies from PySCF's G₀W₀ (density-fitted, by analytic continuation), and with no level moved. Each estimates a band of the photoelectron spectrum, without spin–orbit coupling, though beyond about 20 eV a real band often breaks up into satellites. Levels that DFT puts deeper than 40 eV only keep DFT's energies, and are marked so. A level's make-up is Löwdin's, in the free atoms' orbitals.", "dipole_and_polarisability": "ωB97M-V without its VV10 term, in PySCF, with all electrons in x2c-TZVPPall and diffuse functions. The polarisability is the electronic part alone, from the dipole in small static fields."}, "checks_against_measurements": ["On 13 measured peak cross sections of main-group molecules (etchants, CO2 and halides of Si, Ga, Ge and Sn), BEB on Hartree–Fock's levels is off by a mean of 1.54 Å² (20.6%), and it misses the limits that were set beforehand (20% in values, 50% in their differences, and 85% of those with the right sign). Its mean signed error is -9.8%, and its largest is 3.71 Å². Its differences between related molecules are 38% off, and 10 of the 11 that are clearly not zero have the right sign. On those 13, BEB on G₀W₀'s levels is off by 22.7%, and misses the limits too. On 7 more (alcohols, oxides of nitrogen and C2H2), which are too few to judge, the two are off by 12.5% and 20.6%, or 16.1% and 19.5% with a rough value for SiMe4.", "The rates, and the cross sections away from the peak, aren't checked.", "On 240 measured photoelectron bands up to 20 eV, of 50 small closed-shell molecules with no metal (matched in order), G₀W₀ is off by a mean of 0.24 eV (1.6%) and at most 1.0 eV, which passes the limit of 3% that was set beforehand. On 58 measured first bands of closed shells, many with heavy atoms, G₀W₀ is off by a mean of 0.15 eV (1.3%) and at most 0.5 eV, which passes the limit of 3% that was set beforehand. Radicals' aren't checked.", "On 16 measured polarisabilities (of hydrides, halides, three metallocenes and OsO4), ωB97M-V is off by a mean of 0.31 Å³ (3.6%), which passes the limit of 6% that was set beforehand, as do its trends. It had no case like this one, so this counts as unchecked."], "vertical_ionisation_energy_eV": {"ωB97M-V": 9.71, "PBE0-D3(BJ)": 9.32, "r²SCAN-D4": 9.09, "B2GP-PLYP-D3(BJ)": 9.59, "CCSD(T)": 9.73}, "Hartree–Fock_orbitals_[binding_eV,kinetic_eV,electrons]": [[10.7, 44.2, 2, "moved to the ionisation energy"], [11.4, 37.2, 2], [12.1, 27.0, 2], [12.5, 24.2, 2], [13.3, 33.6, 2], [14.6, 45.9, 2], [17.2, 34.8, 2], [17.8, 36.0, 4], [28.6, 37.4, 2], [30.0, 95.1, 4], [32.5, 344.9, 6], [32.8, 300.2, 4], [123.6, 166.7, 6], [179.5, 88.5, 2], [422.9, 601.9, 4]], "BEB_cross_section_Å²": {"10 eV": 0.0316, "12 eV": 0.324, "15 eV": 1.54, "20 eV": 3.87, "30 eV": 7.17, "50 eV": 10.0, "70 eV": 10.7, "100 eV": 10.6, "200 eV": 8.63, "500 eV": 5.3, "1000 eV": 3.31}, "its_peak": {"eV": 78, "Å²": 10.8}, "BEB_rate_coefficient_for_Maxwellian_electrons_m³_per_s": {"kT = 2 eV": {"value": 2.4e-16, "with_the_methods'_highest_and_lowest_ionisation_energies": [2.3e-16, 2.9e-16]}, "kT = 3 eV": {"value": 2e-15, "with_the_methods'_highest_and_lowest_ionisation_energies": [2e-15, 2.3e-15]}, "kT = 5 eV": {"value": 1.4e-14, "with_the_methods'_highest_and_lowest_ionisation_energies": [1.4e-14, 1.5e-14]}, "kT = 10 eV": {"value": 7.3e-14, "with_the_methods'_highest_and_lowest_ionisation_energies": [7.3e-14, 7.5e-14]}}, "on_G₀W₀'s_levels": {"G₀W₀_levels_[binding_eV,kinetic_eV,electrons,make-up]": [[9.8, 46.8, 2, "99% N 2p"], [10.5, 38.5, 2, "73% N 2p, 20% Cl 3p"], [11.5, 29.3, 2, "91% Cl 3p"], [11.8, 24.4, 2, "76% Cl 3p"], [12.7, 37.4, 2, "69% Cl 3p"], [13.6, 49.2, 2, "70% N 2p"], [16.2, 36.3, 2, "50% N 2p, 25% Ga 4s"], [16.8, 37.3, 4, "65% N 2p, 30% H 1s"], [24.4, 142.9, 2, "49% Cl 3s, 34% Ga 3d"], [25.8, 243.3, 4, "62% Ga 3d"], [26.7, 232.2, 2, "67% Ga 3d, 27% Cl 3s"], [26.7, 353.3, 4, "100% Ga 3d"], [27.3, 158.2, 2, "41% N 2s, 38% Ga 3d"], [27.4, 138.2, 2, "43% N 2s, 32% Ga 3d"], [105.6, 165.5, 6, "100% Ga 3p", "DFT's"], [156.4, 87.8, 2, "99% Ga 3s", "DFT's"], [391.7, 601.4, 4, "100% N 1s", "DFT's"]], "BEB_cross_section_Å²": {"10 eV": 0.0206, "12 eV": 0.472, "15 eV": 1.94, "20 eV": 4.5, "30 eV": 8.01, "50 eV": 10.9, "70 eV": 11.6, "100 eV": 11.4, "200 eV": 9.36, "500 eV": 5.8, "1000 eV": 3.63}, "its_peak": {"eV": 76, "Å²": 11.6}, "BEB_rate_coefficient_for_Maxwellian_electrons_m³_per_s": {"kT = 2 eV": 3e-16, "kT = 3 eV": 2.5e-15, "kT = 5 eV": 1.6e-14, "kT = 10 eV": 8.2e-14}, "agreement": "Its first level, at 9.80 eV, is 1% above ωB97M-V's vertical ionisation energy. Its peak is 8% above that on Hartree–Fock's levels, and its rate at kT = 3 eV is 22% above theirs."}, "in_ωB97M-V": {"dipole_moment_D": 2.76, "mean_polarisability_Å³": 8.85}, "atoms_in_ωB97X-D3(BJ)_Å": "Ga 0.000 0.000 0.000; Cl -1.644 1.005 0.936; N 1.147 1.016 -0.955; H 2.020 0.680 -1.323; H 1.106 2.020 -0.921; N 0.059 -1.797 0.160; H -0.571 -2.289 0.771; H 0.846 -2.359 -0.115", "run_times": ["ωB97X-D3(BJ) relaxations of a neutral species, with its vibrations, and its single points in four functionals and with spin–orbit coupling, and its ions at that structure, its Hartree–Fock orbitals and its dipole in small fields, in PySCF (8 atoms): 519 s on 4 vCPUs (AMD EPYC).", "ωB97X-D3(BJ) single points of a neutral and its cation, with the neutral's Hartree–Fock orbitals and G0W0 levels, in PySCF (8 atoms): 54 s on 4 vCPUs (AMD EPYC)."]}